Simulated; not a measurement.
{"formula": "LaCuOTe", "space_group": "P4/nmm", "property": "the gap and the moments in a hybrid functional", "method": {"name": "a hybrid functional, starting from the crystal as relaxed in r²SCAN", "program": "dft", "settings": {"hybrid": "B3LYP"}, "run_in": "B3LYP", "as_run": ["The DFT code calculated the crystal as relaxed in r²SCAN, with no atom moved, in B3LYP, which has 20% exact exchange at every range, with parameters fitted to molecules."], "in_general": "Bands and any moments are made self-consistent in the hybrid from the ground state's magnetic order, with atoms held and without spin–orbit coupling. The less a crystal screens, the more exact exchange it needs. In our tests against 125 nonmagnetic solids' measured gaps, HSE06 was mostly nearer where PBE0 gave under 5 eV, which averaged 0.5 too wide. PBE0 was nearer above. Beyond 6.5 eV both fell short. The DFT code gives the levels and the moments, and our own scripts find the band edges among them.", "caveats": ["Spin–orbit coupling, which is left out, may narrow this gap. In our tests on 257 tellurides, pooled over methods from PBE and r²SCAN to hybrids and G₀W₀, it took 0.2 eV off the gap in the median, and up to 0.6."]}, "notes": ["The DFT code calculated the crystal as relaxed in r²SCAN, with no atom moved, in B3LYP, which has 20% exact exchange at every range, with parameters fitted to molecules."], "values": {"band_gap_by_B3LYP_in_eV": 2.65}, "structure": {"origin_choice": 2, "cell": {"a": 4.178, "c": 9.376}, "sites": [["La", "2c", 0.25, 0.25, 0.3737], ["Cu", "2a", 0.75, 0.25, 0], ["O", "2b", 0.75, 0.25, 0.5], ["Te", "2c", 0.25, 0.25, 0.8266]], "relaxed_in": "r²SCAN", "starting_structure": "a calculated one from the Materials Project"}, "notes_on_the_results": {"notes": ["Band gap (B3LYP): 2.65 eV, direct, at Γ. Spin–orbit coupling, which is left out, may narrow this gap. In our tests on 257 tellurides, pooled over methods from PBE and r²SCAN to hybrids and G₀W₀, it took 0.2 eV off the gap in the median, and up to 0.6. r²SCAN's own gap is 1.48 eV, and direct."]}, "run_times": {"this_calculation": ["B3LYP single point with band energies (8 atoms, 147 k-points, bands at 3 k-points): 26 s on 16 vCPUs (AMD EPYC)."]}}